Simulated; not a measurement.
{"material": "amorphous SiO₂/largely crystalline HfO₂ with an oxide layer of 75% Li and 25% V", "family": "dipole layers between amorphous silica and largely crystalline hafnia", "design": {"dopant": "V", "codopant": "Li", "share": 75}, "added_cations_1e14_per_cm2": {"Li": 5.44, "V": 1.81}, "method": "Learned potentials made this structure. NEP89 quenched the two films, and PET-MAD relaxed them, and then, with every mass set to 25 u, melted the middle of the stack at 5000 K, held it at 3200 K for 4.5 ps, cooled it to 1400 K in 9 ps and then to 100 K, and relaxed it. r²SCAN at 500 eV (PAW, Γ point, dipole correction) then relaxed it for up to 12 steps, towards 0.12 eV/Å. Atoms tagged 0 stayed where the potentials put them, and those tagged 2 moved as one body. The undoped stacks' and crystalline oxides' values were calculated beforehand in the DFT code, with the same PAW files. A threshold shift is the vacuum step of a blank, which is the same stack with a layer of HfO₂, less this stack's.", "check_against_measurements": "This method missed its check: for six elements, differences between mean shifts were 0.32 V off, where 0.25 was allowed and predicting no change gives 0.44. That supports a large change's direction, and not its size. The other quantities are unchecked. No measured shift was compared for Li. No measured shift was compared for V.", "limits": "There is no silicon channel, gate metal or fixed charge, and the layer was put at the interface by hand. The potentials have no explicit long-range electrostatics. PET-MAD's energies favour large dipoles more than r²SCAN's do, so it probably exaggerates differences between layers. The slab's free faces can set its gap. The melt's height is fixed by an assumed volume for each oxide, which the added thickness mostly repeats.", "note": "This is one small glass. Its step scatters from glass to glass by 0.6 to 1.2 V, depending on the layer, so only the mean of many is a prediction. A state's shares are as the DFT code divides it among the atoms, and another division would give other shares.", "zero_of_the_shifts": "The blank only adds HfO₂ to HfO₂, which should shift nothing, yet its vacuum step lies 0.26 ± 0.05 V from that of the stack with no layer, for an unknown cause. So the zero of these shifts is unsure by about that much, and those from the blank were mostly more negative than the measured ones.", "threshold_shift_of_all_cells_V": {"mean": -0.813, "standard_error": 0.087, "cells": 126, "mean_from_the_stack_with_no_layer": -0.547}, "r2SCAN": {"vacuum_step_hafnia_less_silica_eV": 1.584, "slab_gap_eV": 1.946, "highest_filled_state_shares": {"Si": 0.0, "O": 0.93, "Hf": 0.05, "V": 0.0, "Li": 0.02}, "lowest_empty_state_shares": {"Si": 0.01, "O": 0.27, "Hf": 0.02, "V": 0.7, "Li": 0.01}, "threshold_shift_V": -3.986, "largest_force_left_eV_per_angstrom": 0.581, "dopants": {"Li": {"effective_coordination_number": 3.11, "oxygen_bond_angstrom": 2.0, "share_of_its_oxygens_on_Si": 0.6, "share_of_its_oxygens_on_Hf": 0.55}, "V": {"effective_coordination_number": 3.72, "oxygen_bond_angstrom": 1.706, "share_of_its_oxygens_on_Si": 0.25, "share_of_its_oxygens_on_Hf": 0.62}}, "Si_O_Si_bridges": 43, "oxygens_on_one_Si": 10, "O_O_bonds": 0}, "structure_from_the_learned_potentials": {"cell_angstrom": [10.5, 10.5, 28.0], "elements": "Si O O O O O Si Si Si O O Si O O O O Si O Si O O Si Si O O O Si O O Si O O Si Si O Si O Si O O Si Si Si O O O O O Si O O O O O O O O O Si O O O Si O Si O Si O O O Si O Hf Hf Hf O O O O O O O O O O O O Hf Hf Hf O O Hf Hf Hf O Hf Hf O Hf Hf O O O O O Hf O O O Hf Hf O Hf O O O Hf O Hf O O O O O O O O Hf O O O O O O Hf Hf Hf O Hf O O O O O O O V Li Li O O O Li O Li Li V O Li", "tags": "1110001011101001010110000001010001111000110010010101001010110110100101012222112221122111111211222121212111221111211122122111122222122121222111221111111111111111", "positions_angstrom": [[9.933, 6.451, 11.009], [9.181, 5.585, 9.796], [5.06, 2.134, 12.733], [1.648, 9.165, 5.571], [3.771, 7.743, 5.193], [7.476, 1.032, 5.834], [1.382, 2.672, 13.227], [8.667, 5.42, 8.247], [8.107, 10.323, 14.631], [1.669, 3.622, 11.934], [5.12, 1.168, 15.221], [5.131, 8.196, 5.98], [0.995, 1.108, 12.668], [7.151, 5.95, 8.127], [3.136, 3.356, 7.136], [7.138, 6.716, 12.871], [9.757, 3.975, 6.224], [10.151, 5.454, 12.232], [4.71, 3.02, 7.108], [5.922, 5.513, 14.794], [2.025, 4.079, 9.431], [0.182, 9.459, 6.187], [2.316, 7.725, 5.889], [6.136, 0.165, 7.856], [9.752, 8.157, 5.849], [8.655, 4.036, 7.413], [6.038, 0.501, 6.296], [1.99, 9.456, 11.216], [9.465, 2.635, 5.419], [2.628, 3.236, 10.722], [4.958, 1.707, 6.17], [1.26, 6.576, 5.47], [10.224, 6.617, 6.034], [2.304, 7.83, 11.112], [4.148, 3.731, 10.862], [5.476, 3.192, 11.617], [8.246, 4.482, 13.811], [5.891, 5.716, 7.138], [1.317, 1.88, 8.438], [0.708, 3.971, 6.942], [5.697, 1.273, 9.236], [6.852, 5.256, 13.52], [0.189, 0.71, 8.596], [9.818, 6.382, 7.606], [9.05, 7.744, 11.441], [0.458, 9.828, 7.763], [9.933, 0.17, 5.471], [6.414, 2.136, 10.597], [9.016, 1.282, 6.187], [2.753, 2.532, 14.031], [6.062, 6.858, 5.964], [0.157, 0.429, 10.173], [9.345, 1.273, 7.808], [4.539, 5.926, 8.03], [3.454, 7.757, 9.817], [2.402, 7.455, 7.499], [6.717, 9.007, 11.674], [9.585, 5.311, 5.296], [1.46, 0.485, 11.217], [2.934, 7.104, 12.309], [4.741, 8.423, 7.551], [2.554, 1.583, 10.658], [9.813, 4.806, 13.702], [5.104, 2.772, 8.652], [7.814, 8.107, 12.466], [5.697, 9.625, 5.473], [1.774, 3.389, 8.007], [0.876, 7.131, 10.447], [5.662, 4.224, 6.538], [6.231, 4.448, 12.226], [3.788, 7.325, 8.306], [5.095, 0.14, 10.193], [4.336, 4.448, 22.367], [7.836, 9.7, 22.385], [6.085, 1.784, 21.271], [7.836, 0.668, 20.993], [4.019, 10.132, 17.697], [7.011, 10.031, 15.789], [6.087, 8.406, 22.755], [4.337, 3.195, 20.782], [7.839, 8.45, 20.8], [9.506, 4.413, 18.81], [2.598, 0.33, 15.301], [6.083, 5.595, 22.8], [6.082, 0.349, 22.806], [4.306, 10.258, 13.131], [6.045, 1.946, 19.096], [2.707, 5.955, 17.408], [4.549, 8.451, 18.629], [6.134, 5.597, 16.918], [6.091, 7.199, 19.227], [4.336, 0.668, 20.985], [5.96, 0.38, 12.195], [0.803, 3.593, 18.629], [4.335, 9.702, 22.382], [0.835, 0.669, 20.986], [0.835, 4.449, 22.373], [7.831, 3.338, 18.561], [4.338, 8.447, 20.799], [5.962, 0.757, 17.294], [7.834, 4.448, 22.371], [0.816, 2.174, 17.052], [2.585, 0.352, 22.803], [7.51, 0.688, 13.386], [6.344, 9.627, 18.444], [0.978, 4.99, 17.17], [2.587, 7.038, 21.28], [9.582, 3.156, 22.746], [9.636, 1.902, 19.12], [0.868, 7.633, 16.853], [4.354, 3.465, 18.695], [0.61, 8.483, 18.667], [9.588, 8.408, 22.756], [7.807, 8.193, 18.604], [4.324, 2.115, 17.221], [2.545, 7.515, 18.987], [7.836, 5.923, 20.987], [9.585, 1.786, 21.274], [2.653, 4.643, 19.015], [9.587, 7.039, 21.281], [2.587, 5.596, 22.8], [0.904, 8.396, 14.2], [9.585, 7.24, 19.173], [7.84, 1.67, 17.234], [2.562, 2.048, 19.134], [2.587, 3.156, 22.738], [0.831, 3.196, 20.789], [9.587, 0.351, 22.807], [2.586, 1.785, 21.269], [7.835, 3.196, 20.785], [6.099, 4.519, 18.75], [9.585, 5.596, 22.801], [0.837, 5.921, 20.986], [9.277, 9.545, 18.146], [0.836, 8.446, 20.799], [9.737, 0.852, 17.371], [0.836, 9.703, 22.381], [6.086, 7.038, 21.279], [6.084, 3.154, 22.74], [2.578, 1.032, 17.359], [1.13, 10.261, 17.957], [9.521, 0.281, 15.293], [4.337, 5.921, 20.982], [2.586, 8.408, 22.753], [8.274, 8.803, 13.875], [10.154, 5.938, 14.801], [7.722, 4.415, 16.837], [3.804, 1.012, 14.286], [7.033, 8.166, 15.472], [3.711, 6.467, 13.815], [7.476, 7.175, 16.933], [4.225, 4.711, 17.0], [4.488, 7.224, 17.11], [0.752, 10.28, 14.488], [2.481, 6.366, 15.211], [5.237, 8.774, 10.396], [0.704, 7.66, 8.643], [0.96, 7.114, 15.199], [0.138, 3.418, 13.929], [9.486, 5.387, 17.119]]}, "structure_after_r2SCAN": {"cell_angstrom": [10.5, 10.5, 28.0], "elements": "Si O O O O O Si Si Si O O Si O O O O Si O Si O O Si Si O O O Si O O Si O O Si Si O Si O Si O O Si Si Si O O O O O Si O O O O O O O O O Si O O O Si O Si O Si O O O Si O Hf Hf Hf O O O O O O O O O O O O Hf Hf Hf O O Hf Hf Hf O Hf Hf O Hf Hf O O O O O Hf O O O Hf Hf O Hf O O O Hf O Hf O O O O O O O O Hf O O O O O O Hf Hf Hf O Hf O O O O O O O V Li Li O O O Li O Li Li V O Li", "tags": "1110001011101001010110000001010001111000110010010101001010110110100101012222112221122111111211222121212111221111211122122111122222122121222111221111111111111111", "positions_angstrom": [[9.89, 6.21, 11.031], [9.226, 5.384, 9.756], [5.213, 2.037, 12.744], [1.648, 9.165, 5.571], [3.771, 7.743, 5.193], [7.476, 1.032, 5.834], [1.322, 2.409, 13.24], [8.667, 5.42, 8.247], [8.207, 10.068, 14.432], [1.634, 3.402, 11.97], [5.128, 0.6, 14.948], [5.131, 8.196, 5.98], [0.924, 0.878, 12.633], [7.151, 5.95, 8.127], [3.136, 3.356, 7.136], [7.252, 6.524, 13.041], [9.757, 3.975, 6.224], [10.014, 5.155, 12.208], [4.71, 3.02, 7.108], [5.734, 5.232, 14.645], [2.018, 3.99, 9.472], [0.182, 9.459, 6.187], [2.316, 7.725, 5.889], [6.136, 0.165, 7.856], [9.752, 8.157, 5.849], [8.655, 4.036, 7.413], [6.038, 0.501, 6.296], [1.827, 9.256, 11.159], [9.465, 2.635, 5.419], [2.579, 3.053, 10.737], [4.958, 1.707, 6.17], [1.26, 6.576, 5.47], [10.224, 6.617, 6.034], [2.27, 7.655, 11.175], [4.102, 3.507, 10.872], [5.494, 3.082, 11.577], [8.089, 4.096, 13.691], [5.891, 5.716, 7.138], [1.317, 1.88, 8.438], [0.708, 3.971, 6.942], [5.693, 1.218, 9.22], [6.774, 5.026, 13.464], [0.189, 0.71, 8.596], [9.818, 6.382, 7.606], [8.923, 7.49, 11.269], [0.458, 9.828, 7.763], [9.933, 0.17, 5.471], [6.453, 2.062, 10.541], [9.016, 1.282, 6.187], [2.71, 2.184, 14.001], [6.062, 6.858, 5.964], [0.104, 0.362, 10.145], [9.345, 1.273, 7.808], [4.539, 5.926, 8.03], [3.278, 7.618, 9.788], [2.402, 7.455, 7.499], [6.574, 8.765, 11.845], [9.585, 5.311, 5.296], [1.402, 0.313, 11.188], [3.256, 7.184, 12.276], [4.741, 8.423, 7.551], [2.501, 1.399, 10.628], [9.647, 4.461, 13.662], [5.104, 2.772, 8.652], [7.811, 7.891, 12.414], [5.697, 9.625, 5.473], [1.774, 3.389, 8.007], [0.882, 6.867, 10.609], [5.662, 4.224, 6.538], [6.176, 4.444, 12.035], [3.788, 7.325, 8.306], [5.136, 0.054, 10.152], [4.274, 3.932, 22.077], [7.774, 9.184, 22.095], [6.024, 1.267, 20.98], [7.774, 0.152, 20.702], [3.973, 9.675, 17.409], [7.093, 9.634, 15.526], [6.026, 7.89, 22.464], [4.275, 2.679, 20.492], [7.778, 7.933, 20.509], [9.433, 3.96, 18.54], [2.585, -0.202, 15.004], [6.022, 5.079, 22.509], [6.021, -0.167, 22.516], [4.21, 10.11, 12.702], [5.973, 1.451, 18.797], [2.642, 5.486, 17.165], [4.48, 7.998, 18.345], [6.058, 5.256, 16.864], [6.03, 6.667, 18.851], [4.274, 0.151, 20.695], [6.042, 0.293, 12.078], [0.728, 3.153, 18.364], [4.274, 9.186, 22.092], [0.774, 0.153, 20.695], [0.774, 3.933, 22.082], [7.769, 2.881, 18.294], [4.276, 7.931, 20.508], [5.933, 0.294, 17.041], [7.773, 3.931, 22.08], [0.804, 1.743, 16.791], [2.524, -0.164, 22.513], [7.649, 0.493, 13.212], [6.282, 9.153, 18.171], [0.887, 4.602, 16.926], [2.526, 6.522, 20.989], [9.521, 2.64, 22.455], [9.592, 1.462, 18.854], [0.942, 7.307, 16.532], [4.297, 2.979, 18.42], [0.567, 8.028, 18.412], [9.527, 7.892, 22.465], [7.781, 7.764, 18.347], [4.267, 1.66, 16.895], [2.487, 7.03, 18.716], [7.775, 5.407, 20.697], [9.523, 1.27, 20.984], [2.584, 4.164, 18.74], [9.526, 6.523, 20.99], [2.526, 5.08, 22.51], [0.892, 7.847, 13.806], [9.547, 6.772, 18.864], [7.811, 1.234, 16.975], [2.54, 1.563, 18.859], [2.525, 2.64, 22.447], [0.77, 2.68, 20.498], [9.525, -0.165, 22.516], [2.524, 1.269, 20.978], [7.774, 2.68, 20.495], [6.036, 4.035, 18.574], [9.524, 5.08, 22.51], [0.776, 5.404, 20.696], [9.246, 9.088, 17.869], [0.775, 7.93, 20.508], [9.726, 0.412, 17.157], [0.774, 9.186, 22.091], [6.025, 6.522, 20.988], [6.023, 2.638, 22.449], [2.537, 0.578, 17.121], [1.09, 9.824, 17.744], [9.626, -0.016, 15.089], [4.276, 5.405, 20.691], [2.524, 7.892, 22.462], [8.535, 8.615, 13.658], [9.954, 5.602, 14.749], [7.596, 4.024, 16.612], [3.744, 0.625, 14.095], [7.286, 7.764, 15.201], [3.922, 6.153, 13.908], [7.499, 6.759, 16.667], [4.199, 4.28, 16.79], [4.367, 6.82, 16.786], [0.734, 9.752, 14.276], [2.356, 5.789, 14.894], [4.582, 8.406, 11.79], [0.837, 7.751, 8.825], [0.911, 6.664, 14.943], [0.029, 3.113, 13.883], [9.349, 5.024, 16.91]]}, "run_times": ["melt and quench of 2 cells with the learned potential PET-MAD, 64 runs (160 atoms): 2,052 to 5,844 s each on 4 vCPUs (AMD EPYC, Intel Xeon).", "r²SCAN relaxation, 127 runs (160 atoms): 99 to 671 s each on 16 vCPUs (AMD EPYC, Intel Xeon).", "HSE06 single point, 4 runs (160 atoms): 463 to 882 s each on 16 vCPUs (AMD EPYC, Intel Xeon)."]}